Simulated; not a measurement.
{"formula": "La2ZnSnO6", "space_group": "R-3", "property": "phonon spectrum", "method": {"name": "harmonic phonons by finite displacements in r²SCAN", "program": "Our DFT code for the forces and phonopy 4.13 for the dynamical matrices, with our own scripts for the force constants, their interpolation and the sums", "known_error": "In our tests of r²SCAN, 11 of 136 crystals with a measured structure had an imaginary mode, and in 7 crystals whose lowest mode was at 20i to 73i cm⁻¹, VASP's lay within 9 cm⁻¹ of it. Those tests had phonopy's usual interpolation, and not this one, which hasn't been tested against measurement. It's least sure for the softest sound waves, which it can make too stiff or too soft, above all in layers, chains or molecules."}, "notes": ["The force constants are from frozen waves at 4 distinct wavevectors, on a superlattice that is at least 11 Å across.", "The LO–TO splitting is from Born charges and ε∞ found by perturbation theory in our DFT code with r²SCAN.", "The zone's boundary is listed only where a wave doubles the cell.", "A negative frequency is an imaginary one.", "Wavevectors q are in the reciprocal axes of the conventional cell.", "The values leave out spin–orbit coupling.", "The remaining notes are on the crystal's structure and ground state.", "The gap in r²SCAN is typically 20 to 30% too narrow, by our tests."], "caution": "Some of these results are doubtful; see the notes after them.", "values": {"has_imaginary_modes": true, "most_imaginary_frequency_cm-1": -30, "most_imaginary_at": "Γ", "highest_frequency_cm-1": 668, "optical_frequencies_at_gamma_cm-1": [-30, -30, 52, 82, 118, 118, 182, 182, 184, 184, 187, 235, 235, 257, 325, 335, 335, 348, 407, 407, 428, 459, 459, 549, 592, 592, 668], "frequencies_at_zone_boundary_cm-1": {"q = (0, 1/2, 1)": [41, 57, 77, 92, 100, 114, 127, 136, 147, 153, 174, 177, 195, 204, 250, 260, 264, 296, 323, 371, 377, 390, 442, 482, 497, 562, 573, 588, 616, 651], "q = (1/2, 0, 1/2)": [48, 53, 68, 75, 86, 97, 104, 118, 127, 141, 188, 190, 198, 206, 232, 242, 281, 282, 321, 349, 367, 392, 487, 490, 509, 526, 534, 554, 660, 662], "q = (0, 0, 3/2)": [62, 62, 77, 77, 88, 91, 170, 170, 175, 175, 185, 188, 195, 195, 237, 237, 318, 350, 370, 370, 382, 382, 416, 417, 530, 530, 543, 543, 646, 655]}, "dispersion_cm-1": {"(ζ, 0, 0)": {"ζ = 0": [-30, -30, 0, 0, 0, 52, 82, 118, 152, 182, 184, 184, 187, 193, 235, 243, 257, 325, 335, 348, 407, 407, 428, 459, 459, 516, 549, 592, 654, 668], "ζ = 3/4*": [61, 68, 76, 79, 94, 101, 130, 136, 148, 160, 173, 197, 198, 211, 236, 251, 280, 322, 334, 357, 371, 395, 456, 464, 493, 528, 548, 574, 641, 659], "ζ = 3/2": [41, 57, 77, 92, 100, 114, 127, 136, 147, 153, 174, 177, 195, 204, 250, 260, 264, 296, 323, 371, 377, 390, 442, 482, 497, 562, 573, 588, 616, 651]}, "(ζ, ζ, 0)": {"ζ = 0": [-30, -30, 0, 0, 0, 52, 82, 118, 152, 182, 184, 184, 187, 193, 235, 243, 257, 325, 335, 348, 407, 407, 428, 459, 459, 516, 549, 592, 654, 668], "ζ = 1/8*": [-37, 34, 43, 51, 72, 79, 83, 119, 139, 163, 173, 187, 193, 202, 236, 241, 259, 311, 337, 346, 382, 403, 451, 475, 478, 516, 545, 589, 652, 668], "ζ = 1/3*": [49, 55, 64, 81, 98, 101, 118, 133, 138, 159, 169, 189, 193, 213, 244, 250, 266, 279, 323, 354, 373, 393, 477, 483, 509, 536, 547, 575, 648, 653], "ζ = 1/2": [41, 57, 77, 92, 100, 114, 127, 136, 147, 153, 174, 177, 195, 204, 250, 260, 264, 296, 323, 371, 377, 390, 442, 482, 497, 562, 573, 588, 616, 651]}, "(0, 0, ζ)": {"ζ = 0": [-30, -30, 0, 0, 0, 82, 118, 118, 154, 182, 182, 184, 184, 231, 235, 235, 325, 335, 335, 348, 373, 407, 407, 434, 459, 459, 592, 592, 621, 668], "ζ = 3/4*": [41, 41, 56, 56, 75, 97, 144, 144, 144, 180, 180, 190, 190, 220, 236, 236, 324, 345, 345, 346, 396, 404, 404, 427, 481, 481, 578, 578, 630, 666], "ζ = 3/2": [62, 62, 77, 77, 88, 91, 170, 170, 175, 175, 185, 188, 195, 195, 237, 237, 318, 350, 370, 370, 382, 382, 416, 417, 530, 530, 543, 543, 646, 655]}}, "density_of_states": {"bin_width_cm-1": 40, "percent_of_modes": [1, 11, 9, 10, 10, 6, 8, 3, 6, 7, 1, 5, 6, 5, 4, 1, 5], "percent_imaginary": 0.3}, "mean_frequency_cm-1": null, "zero_point_energy_meV_per_atom": null, "vibrational_entropy_J_per_K_mol_atoms": null, "isochoric_heat_capacity_J_per_K_mol_atoms": null}, "structure": {"cell": {"a": 5.743, "c": 13.698}, "sites": [["La", "6c", 0, 0, 0.2499], ["Zn", "3a", 0, 0, 0], ["Sn", "3b", 0, 0, 0.5], ["O", "18f", 0.0057, 0.4165, 0.2503]], "relaxed_in": "r²SCAN", "starting_structure": "a calculated one from the Alexandria database"}, "ground_state": {"method": "r²SCAN", "program": "our DFT code", "energy_above_hull_meV_per_atom": 38, "magnetic_order": "none"}, "notes_on_the_results": {"notes": ["For the interpolation, each force constant, apart from the dipoles' part, which is summed by Ewald's method, is shared among its pair's periodic images, with weights that fall as the seventh power of their distance, and the shares are then adjusted to meet Born and Huang's conditions of rotational invariance and zero stress. That leaves the modes at the superlattice's own wavevectors as they were calculated.", "There are imaginary modes at 1 of the 4 wavevectors that were calculated. The lowest calculated mode is 30i cm⁻¹ at Γ. It has 72% of its kinetic energy on O and 28% on La. O moves furthest. So the crystal would distort at 0 K, unless zero-point motion prevents it. Heat can make such a structure stable, which harmonic phonons can't show.", "The optical frequencies at Γ are without the shift of the longitudinal modes, which takes none above the highest.", "The sums over the modes don't count as values, since they need every mode to be real. With every imaginary mode, which is 0.3% of all, taken as a real one of the same size, the sums over the zone give a mean frequency of 289 cm⁻¹, a zero-point energy of 53.7 meV per atom, and at 298 K an entropy of 25.5 and a heat capacity of 20.6 J/(K·mol of atoms). The lowest gap in the spectrum runs from 592 to 616 cm⁻¹.", "The dispersion's lines are in the reciprocal axes of the conventional cell, and run from Γ up to the wave that doubles the primitive cell. A point with * is interpolated, which is least sure for the lowest branches, and can make a real mode imaginary, or an imaginary one real. At ζ = 0 the longitudinal modes have their shift for that direction. A mode with * that lies below the lowest calculated one may be the interpolation's own error."]}, "run_times": {"this_property": ["Our DFT code, r²SCAN single point, 51 runs: from 7 s (10 atoms, 4×4×4 k-mesh) to 37 s (20 atoms, 32 k-points) on 4 vCPUs, summing to 19 min.", "Our DFT code, r²SCAN DFPT permittivity and Born charges with their ground state (10 atoms, 4×4×4 k-mesh, further k-points of its own for the field's response): 10 s on 16 vCPUs (AMD EPYC).", "phonopy, phonon spectrum and thermal properties from given force constants (10 atoms): 4 s on 4 vCPUs (Intel Xeon).", "phonopy, phonon spectrum and thermal properties from given force constants (10 atoms): 15 s on 1 vCPU (Intel Xeon).", "phonopy, phonon density of states from given force constants (10 atoms): 5 s on 1 vCPU (Intel Xeon).", "phonopy, phonon dispersion from given force constants (10 atoms): 1 s on 1 vCPU (Intel Xeon).", "Together these used 80 vCPU-minutes."]}}